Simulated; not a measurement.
{"fragment": "cyclo[C(CH3)N(CH3)SiHN(CH3)]", "formula": "SiC4H10N2", "face": "Ir(111)", "about": "Part of a network of reactions for the thermal atomic layer deposition of Ir on itself. The slab was cut from the crystal at rev-vdW-DF2's lattice (a = 3.859 Å), and is 11.1 Å thick, with its lowest 67% of atoms held. In rev-vdW-DF2's tests of this slab with Cl, CO and an adatom, a finer k-mesh than the energies' moved an energy of adsorption by up to 0.02 eV (1.0%), a wider cell (where the site was the same) by 0.05 eV (2.3%), and more held layers by 0.06 eV (2.9%), where the percentages are of those energies' mean size.", "method": "Plane-wave PAW DFT. rev-vdW-DF2 made the structures and vibrations, from starts that learned potentials proposed, and r²SCAN+rVV10, optB88-vdW and RPBE are single points on those structures. optB88-vdW is close kin to rev-vdW-DF2, so their agreement shows little, and RPBE has no dispersion, so it binds large fragments too weakly. A star marks what is adsorbed. Each fragment is alone in its cell on a clean face, where a film that grows is crowded and rough. Energies are electronic, with no zero-point energy unless they say so. The slab is Ir96, with its lowest 64 atoms held, in a cell of 1.03 nm² by 27.5 Å, with a dipole correction. Its k-mesh is 2×2 shifted for structures and 3×3 shifted for energies, which are extrapolated from a Gaussian smearing of 0.2 eV. Each energy had a search for lower electronic states. rev-vdW-DF2's also tested for a magnet, and the other methods have spin only where it found one. Free molecules and solids were relaxed in rev-vdW-DF2 too, in cells and meshes of their own, and each method has one cutoff for them and the slab. Atoms count as bonded within 1.22 times the sum of their covalent radii plus 0.1 Å, and hollows of different stacking aren't told apart. Wavenumbers are with the slab held still, so by the reduced mass the stretch of a bond to one of its atoms is too low, by up to about half where that atom is much the lighter.", "search": "The learned potential PET-MAD relaxed 112 starts, which were made by docking it at random sites. It then tried 96 changes to the lowest. Another learned potential relaxed 144 more starts. DFT relaxed 1 of the proposed structures.", "known_errors": ["Against 9 binding energies of H, O and small molecules on Ru, Rh and Ir, derived from measurements, the mean absolute error was 0.33 eV (29% of the mean size) in rev-vdW-DF2, 0.49 (43%) in r²SCAN+rVV10, 0.33 (29%) in optB88-vdW and 0.29 (25%) in RPBE. In rev-vdW-DF2, all of them were too strong. RPBE's error is mostly that of NH₃ and two alkanes, which it binds too weakly or not at all. In rev-vdW-DF2, 7 differences between them of over 0.2 eV (0.61 on average) were 25% off, and 100% had the right sign. So rev-vdW-DF2 missed our pass mark (0.2 eV and 25%, with differences under 50% off and 85% right in sign). Trends between faces are barely tested. No measured case had a halogen, a precursor or a large ligand, or was on Mo or a compound.", "A random 75 early fragments were searched again, about three times as hard and from another seed. In rev-vdW-DF2 that found a state over 0.1 eV lower (3% of a mean formation energy) in 6 of them, by at most 0.8 eV. The larger ones among them had had about 50 to 65 starts on PET-MAD, where later ones have 112."], "first_starts_that_became_something_else_on_PET-MAD": {"[CH3][N]1[SiH]2[N]([CH3])[C]12[CH3]*": 35, "[CH3][N]1[Si]2[N]([CH3])[C]12[CH3]* + H*": 23, "SiHN(C(CH3)(NCH3))(CH3)*": 11, "SiN(C(CH3)(NCH3))(CH3)* + H*": 9, "others": 9}, "formation_energy_eV": {"reaction": "4 CH4(g) + 2 NH3(g) + SiH4(g) → cyclo[C(CH3)N(CH3)SiHN(CH3)]* + 8 H2(g)", "rev-vdW-DF2": 0.75, "r²SCAN+rVV10": 0.88, "optB88-vdW": 0.81, "RPBE": 3.77, "range": "3.02 eV, 195% of their mean size (0.13 eV without RPBE)", "signs": "agree"}, "in_rev-vdW-DF2": {"bonded": "C to 1 Ir; N to 1 Ir (×2); Si to 3 Ir", "bonds_to_the_slab_Å": {"C5–Ir(s)": [2.15], "N6–Ir(s)": [2.12], "Si11–Ir(s)": [2.3, 2.81, 2.81], "N13–Ir(s)": [2.12]}, "own_bonds_Å": {"C1–C5": 1.51, "C5–N6": 1.52, "N6–C7": 1.47, "N6–Si11": 1.85, "Si11–H12": 1.51, "C5–N13": 1.52, "Si11–N13": 1.85, "N13–C14": 1.47}, "bader_charge_e": 0.56, "bader_charges_e": {"C1": 0.03, "C5": 0.39, "N6": -1.24, "C7": 0.32, "Si11": 2.39, "N13": -1.24, "C14": 0.32}, "work_function_eV": {"clean": 5.75, "with_it": 4.21}, "d_band_centre_of_the_bonded_atoms_when_clean_eV": -2.13, "largest_move_of_a_slab_atom_Å": 0.2, "wavenumbers_cm-1": "92 119 130 192 226 230 260 264 285 305 329 335 339 392 460 493 596 600 627 641 696 747 759 1015 1025 1073 1092 1100 1112 1137 1145 1183 1347 1386 1391 1409 1414 1424 1425 1434 1442 2062 2904 2906 2911 2973 2974 3006 3008 3011 3039", "structure_Å": "C1 0.00 0.00 3.26; H2 0.01 0.53 4.23; H3 -0.89 -0.64 3.21; H4 0.88 -0.66 3.20; C5 0.00 0.96 2.09; N6 -1.11 1.99 2.10; C7 -2.27 1.78 2.97; H8 -2.79 0.84 2.71; H9 -1.97 1.76 4.03; H10 -2.98 2.61 2.81; Si11 0.01 3.46 2.11; H12 0.02 4.02 3.51; N13 1.13 1.98 2.10; C14 2.29 1.76 2.96; H15 3.00 2.59 2.80; H16 2.80 0.82 2.70; H17 1.98 1.74 4.02; Ir(s) 0.00 -0.04 0.19; Ir(s) -1.44 2.25 0.02; Ir(s) 1.44 2.25 0.02; Ir(s) 0.00 4.65 0.14"}, "run_times": ["a search for a fragment's poses with the learned potential PET-MAD (113 atoms): 1,233 s on 16 vCPUs (Intel Xeon).", "relaxations with a learned potential, and not DFT (113 atoms): 25 s on one shared H100.", "rev-vdW-DF2 relaxation of a slab, 2 runs (96 to 113 atoms): 58 to 205 s each on 16 vCPUs (AMD EPYC, Intel Xeon).", "rev-vdW-DF2 single point on a slab, with a search for lower electronic states, 3 runs (96 to 113 atoms): 30 to 536 s each on 16 vCPUs (AMD EPYC).", "r²SCAN+rVV10 single point on a slab, with a search for lower electronic states, 2 runs (96 to 113 atoms): 206 to 482 s each on 16 vCPUs (AMD EPYC).", "optB88-vdW single point on a slab, with a search for lower electronic states, 2 runs (96 to 113 atoms): 52 to 81 s each on 16 vCPUs (AMD EPYC).", "RPBE single point on a slab, with a search for lower electronic states, 2 runs (96 to 113 atoms): 39 to 71 s each on 16 vCPUs (AMD EPYC).", "rev-vdW-DF2 force constants of an adsorbate by finite differences in the DFT code, 3 runs (113 atoms): 712 to 2,275 s each on 16 vCPUs (AMD EPYC, Intel Xeon)."]}